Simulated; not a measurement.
{"material": "amorphous Hf₅₁Al₂₅La₂₄ oxide", "family": "amorphous high-κ oxides", "design": {"base": "Hf", "second": "La", "second_percent": 24, "third": "Al", "third_percent": 25, "fourth": null, "fourth_percent": 0, "nitrogen": 0}, "nominal_atomic_percent": {"Al": 9.07, "Hf": 18.51, "La": 8.71, "O": 63.7}, "method": "One cell of this glass, which learned potentials quenched from the melt and DFT then relaxed. One cell's values scatter about the glass's. Springs kept the hot anions from pairing. So fast a quench leaves more disorder than a real glass has, and the composition may really crystallise or unmix. VASP then calculated the cells in r²SCAN+rVV10 at one k-point, without spin. A cell counts as relaxed if no force is over 0.15 eV/Å. A learned potential proposes how the ions follow a strain or a field, and directions in which it slides are pinned. That can leave one cell's modulus a fifth too high. The moduli are Voigt's averages, an upper bound. Neighbours are counted within 1.32 times the cation's usual distance to its three nearest anions, and their means are over the cations. The mean bond length averages each kind of bond's median. The formation energy is from the elements' crystals and molecules, whose runs had their own cutoff and k-meshes, with no correction. The electrons' responses are plain r²SCAN's. The spectrum is of independent electrons on a finer mesh, with the empty bands raised by HSE06's shift. Tauc's line is fitted where α is 30,000 to 200,000 per cm, and no gap is given where it ends well below the cells' lowest transitions. The index is at 633 nm, from ε∞ in a finite field, with that spectrum's dispersion.", "check_against_measurements": {"summary": "Against measurements on dense films and bulk glasses of oxides and oxynitrides, this method's mean error, and its root-mean-square error in a change, were: density 1% low and 5% (45 cases); Young's modulus 18% low and 21% (29 cases); index 1% high and 3% (34 cases); dielectric constant κ 3% low and 37% (76 cases); Tauc gap 13% low and 23% (31 cases, and 1 with no value). Over amorphous materials of all sorts, they were 1% high and 2% for 50 bond lengths, and 1% high and 13% for 53 coordination numbers. No formation energy or thermal conductivity was compared.", "properties": {"density": {"bar": "met", "least_change_taken_as_resolved": "12%"}, "Young's modulus": {"bar": "missed, with an error in a change of 21% (23% among films), against a bar of 11% and 64% for predicting no change", "least_change_taken_as_resolved": "26%"}, "refractive index": {"bar": "missed, with an error in a change of 4.1% among films, against a bar of 3.5% and 19% for predicting no change", "least_change_taken_as_resolved": "7%"}, "dielectric constant κ": {"bar": "missed, with an error in a change of 37% (45% among films), against a bar of 15% and 90% for predicting no change", "least_change_taken_as_resolved": "57%"}, "Tauc gap": {"bar": "missed, with an error in a change of 23%, against a bar of 9% and 39% for predicting no change", "least_change_taken_as_resolved": "26%"}, "mean bond length": {"bar": "missed, with an error in a change of 2.7% among films, against a bar of 2% and 22% for predicting no change", "least_change_taken_as_resolved": "4%"}, "mean coordination number": {"bar": "missed, with an error in a change of 13% (15% among films), against a bar of 10% and 69% for predicting no change", "least_change_taken_as_resolved": "17%"}}}, "atoms_in_the_cell": {"Al": 9, "Hf": 18, "La": 9, "O": 63}, "density_g_per_cm3": 7.568, "youngs_modulus_gpa": 124.825, "mean_coordination": 6.5, "mean_bond_length_angstrom": 2.194, "formation_energy_ev_per_atom": -3.641, "static_dielectric_constant": 22.558, "refractive_index": 2.022, "tauc_gap_ev": 5.402, "bulk_modulus_gpa": 120.078, "shear_modulus_gpa": 47.042, "electronic_dielectric_constant": 3.98, "hse06_gap_between_levels_at_gamma_ev": 5.429, "failures": [], "structure_from_the_learned_potential": {"cubic_cell_side_angstrom": 10.829, "positions_angstrom": {"Al": [[2.002, 5.046, 7.077], [3.171, 9.289, 9.518], [4.143, 6.804, 7.144], [10.642, 7.387, 7.458], [1.161, 6.525, 9.866], [10.553, 7.098, 1.686], [2.183, 4.115, 1.04], [2.855, 1.122, 7.347], [10.045, 1.146, 1.269]], "Hf": [[8.078, 9.064, 1.483], [4.765, 9.718, 6.885], [6.074, 8.224, 9.903], [8.68, 6.116, 9.465], [7.791, 9.519, 7.547], [4.663, 0.95, 3.994], [8.047, 3.014, 9.584], [9.583, 8.362, 4.792], [7.362, 6.114, 6.692], [8.822, 5.134, 3.925], [1.744, 6.837, 4.059], [1.67, 9.404, 6.059], [6.746, 5.871, 1.387], [9.786, 4.194, 0.916], [1.772, 1.703, 10.091], [10.23, 0.671, 6.956], [9.855, 3.937, 6.921], [10.772, 9.562, 9.666]], "La": [[6.551, 2.284, 6.828], [1.032, 2.901, 4.277], [5.126, 0.565, 0.558], [3.633, 7.041, 1.178], [5.798, 7.99, 4.194], [1.619, 10.111, 2.133], [4.483, 4.565, 3.92], [8.266, 0.974, 3.859], [4.551, 4.204, 9.732]], "O": [[4.684, 9.975, 4.839], [7.845, 7.354, 0.07], [6.065, 10.074, 8.469], [10.047, 8.678, 0.979], [8.098, 6.84, 4.915], [6.804, 5.164, 3.298], [7.202, 4.709, 8.364], [1.787, 8.264, 10.082], [3.013, 2.321, 8.608], [9.443, 3.481, 2.783], [6.171, 2.342, 9.626], [8.724, 0.13, 1.75], [8.023, 0.263, 6.326], [4.437, 8.034, 8.454], [9.084, 2.304, 0.314], [0.591, 9.147, 7.769], [3.558, 0.339, 2.39], [3.369, 8.134, 6.22], [4.389, 9.005, 10.82], [6.25, 2.162, 4.681], [3.009, 10.189, 7.909], [8.175, 9.208, 3.59], [3.415, 2.539, 4.225], [0.728, 3.157, 0.568], [10.451, 10.129, 5.378], [5.438, 6.142, 6.072], [1.169, 6.274, 8.099], [9.979, 2.134, 5.634], [5.479, 6.37, 10.455], [9.722, 4.309, 9.369], [8.971, 5.943, 1.981], [9.219, 10.368, 8.721], [9.145, 8.281, 6.743], [0.31, 0.271, 0.202], [2.438, 5.435, 10.626], [3.247, 2.826, 0.4], [6.15, 0.634, 2.635], [6.898, 9.816, 0.103], [2.003, 4.724, 2.679], [0.588, 7.548, 5.789], [3.6, 5.267, 7.822], [3.758, 6.873, 3.509], [10.415, 4.709, 5.078], [4.874, 4.944, 1.569], [10.455, 7.013, 3.524], [7.826, 4.626, 0.119], [1.487, 7.461, 1.982], [4.512, 1.002, 6.609], [6.304, 7.795, 1.965], [2.807, 0.044, 10.436], [1.85, 8.936, 4.113], [7.921, 4.307, 5.805], [8.836, 2.288, 7.878], [1.643, 0.694, 6.102], [2.404, 5.385, 5.38], [0.655, 0.937, 8.562], [10.137, 7.592, 9.253], [7.333, 7.412, 8.402], [0.192, 1.143, 2.758], [0.983, 3.639, 7.079], [6.414, 8.643, 6.303], [10.748, 5.973, 0.27], [9.413, 5.93, 7.412]]}}, "structure_relaxed_by_dft": {"cubic_cell_side_angstrom": 10.783, "positions_angstrom": {"Al": [[2.014, 4.985, 7.052], [3.164, 9.22, 9.455], [4.138, 6.779, 7.098], [10.591, 7.325, 7.427], [1.155, 6.452, 9.827], [10.504, 7.055, 1.668], [2.188, 4.089, 1.074], [2.692, 1.136, 7.38], [10.033, 1.122, 1.237]], "Hf": [[8.048, 9.029, 1.499], [4.75, 9.712, 6.858], [6.064, 8.204, 9.883], [8.615, 6.052, 9.447], [7.765, 9.54, 7.5], [4.638, 0.976, 3.973], [8.026, 2.979, 9.538], [9.521, 8.327, 4.772], [7.36, 6.237, 6.678], [8.745, 5.071, 3.935], [1.712, 6.769, 4.026], [1.652, 9.343, 6.041], [6.713, 5.84, 1.386], [9.744, 4.155, 0.936], [1.802, 1.721, 10.077], [10.234, 0.722, 6.924], [9.799, 3.931, 6.866], [10.722, 9.411, 9.664]], "La": [[6.448, 2.339, 6.809], [1.013, 2.879, 4.24], [5.102, 0.592, 0.527], [3.627, 7.01, 1.168], [5.763, 7.926, 4.188], [1.631, 10.026, 2.088], [4.481, 4.531, 3.941], [8.209, 1.045, 3.837], [4.56, 4.185, 9.711]], "O": [[4.844, 9.967, 4.827], [7.827, 7.309, 0.112], [6.045, 10.036, 8.45], [10.019, 8.638, 0.928], [8.058, 6.824, 4.851], [6.737, 5.168, 3.299], [7.176, 4.704, 8.358], [1.778, 8.201, 10.043], [3.075, 2.357, 8.618], [9.345, 3.408, 2.802], [6.143, 2.311, 9.576], [8.728, 0.118, 1.763], [7.851, 0.308, 6.268], [4.403, 8.007, 8.428], [9.053, 2.274, 0.312], [0.604, 9.037, 7.762], [3.581, 0.238, 2.398], [3.397, 8.121, 6.154], [4.372, 8.968, 10.779], [6.124, 2.31, 4.66], [2.971, 10.124, 7.856], [8.11, 9.187, 3.588], [3.354, 2.531, 4.132], [0.735, 3.132, 0.592], [10.334, 10.081, 5.43], [5.429, 6.072, 6.046], [1.155, 6.196, 8.065], [9.888, 2.145, 5.561], [5.48, 6.338, 10.417], [9.694, 4.265, 9.343], [8.937, 5.889, 1.992], [9.279, 10.347, 8.605], [9.044, 8.18, 6.73], [0.298, 0.281, 0.101], [2.43, 5.376, 10.589], [3.257, 2.785, 0.463], [6.131, 0.793, 2.594], [6.9, 9.799, 0.108], [1.91, 4.748, 2.682], [0.562, 7.497, 5.762], [3.602, 5.245, 7.804], [3.727, 6.851, 3.492], [10.396, 4.749, 5.037], [4.826, 4.915, 1.559], [10.402, 7.045, 3.477], [7.79, 4.572, 0.146], [1.478, 7.423, 1.946], [4.396, 1.016, 6.577], [6.253, 7.776, 1.941], [2.802, 0.029, 10.369], [1.797, 8.894, 4.09], [7.907, 4.328, 5.8], [8.824, 2.266, 7.832], [1.609, 0.665, 6.002], [2.431, 5.363, 5.372], [0.863, 1.05, 8.381], [10.092, 7.497, 9.226], [7.321, 7.405, 8.427], [0.265, 1.121, 2.695], [0.988, 3.578, 6.989], [6.393, 8.499, 6.348], [10.7, 5.916, 0.28], [9.371, 5.889, 7.395]]}}, "run_times": ["melt and quench on the learned potential PET-MAD-S 1.6 (with VASP's single points, to correct its pressure), 6 runs (99 to 102 atoms): 6,056 to 7,085 s each on 4 vCPUs (AMD EPYC).", "r²SCAN+rVV10 relaxation in VASP, 6 runs (99 to 102 atoms): 308 to 1,067 s each on 16 vCPUs (AMD EPYC, Intel Xeon).", "r²SCAN response to a field in VASP, 4 runs (99 to 102 atoms): 1,040 to 2,103 s each on 16 vCPUs (AMD EPYC, Intel Xeon).", "r²SCAN+rVV10 force constants in VASP, 4 runs (99 to 102 atoms): 855 to 1,553 s each on 16 vCPUs (AMD EPYC, Intel Xeon).", "r²SCAN+rVV10 elastic constants in VASP, 6 runs (99 to 102 atoms): 1,196 to 1,756 s each on 16 vCPUs (AMD EPYC, Intel Xeon).", "HSE06 levels in VASP, 4 runs (99 to 102 atoms): 230 to 420 s each on 16 vCPUs (AMD EPYC, Intel Xeon).", "r²SCAN optical spectrum in VASP, 4 runs (99 to 102 atoms): 749 to 1,238 s each on 16 vCPUs (AMD EPYC, Intel Xeon)."]}